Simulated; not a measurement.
{"formula": "Ag4MnSe4", "space_group": "I-42m", "property": "magnetic moments under pressure", "method": {"name": "r²SCAN, from cells of slightly less and more volume with the shape and atoms relaxed, at 0 K", "program": "dft", "known_error": "In our tests of r²SCAN on three strongly magnetic metals, the net moment's fall with pressure was within 12% of the measured one in two of them, but three times too small in YFe₂, and in 29 crystals whose d ln m/d ln V was 1 or more, another meta-GGA found no magnetic order in half, and typically differed by a factor of two in the rest."}, "notes": ["The remaining notes are on the crystal's structure and ground state.", "r²SCAN can give a metal moments that are too large, or that the real one lacks, and can choose the wrong order."], "caution": "Some of these results are doubtful; see the notes after them.", "structure": {"cell": {"a": 6.076, "c": 10.967}, "sites": [["Ag", "4c", 0, 0.5, 0], ["Ag", "4e", 0, 0, 0.369], ["Mn", "2a", 0, 0, 0], ["Se", "8i", 0.2037, 0.2037, 0.1477]], "relaxed_in": "r²SCAN", "starting_structure": "a calculated one from the Alexandria database"}, "values": {"log_moment_slope_with_log_volume": 0.71, "hydrostatic_bulk_modulus_GPa": 44.1}, "ground_state": {"method": "r²SCAN", "program": "dft", "energy_above_hull_meV_per_atom": 82, "magnetic_order": "ferromagnetic"}, "notes_on_the_results": {"notes": ["With 2% less and more volume (steps of 0.02 in ln V), and the shape and atoms relaxed, in the same magnetic order, the pressure changes by +0.94 and −0.82 GPa, which is a bulk modulus of 44.1 GPa. Each 1% of volume changes a by 0.27% and c by 0.46%.", "The integral of the spin density's size, which is 0.52 μB per atom, changes by −1.43% when squeezed and by +1.42% when stretched, so d ln m/d ln V is 0.71. The net moment changes by +0.002 and −0.001 μB per formula unit.", "Its elastic constants didn't settle whether the structure is mechanically stable, and these results are for it with its symmetry kept."]}, "run_times": {"this_property": ["r²SCAN relaxation in a fixed cell, 5 runs (9 atoms, 432 k-points, spin-polarised): from 17 s (1 step) to 48 s (2 steps) on 16 vCPUs, summing to 2.5 min."]}}